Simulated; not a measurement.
{"formula": "UV3O10", "space_group": "P-1", "property": "infrared spectrum", "method": {"name": "r²SCAN+U (U = 1 eV on uranium and 1 eV on V), from the harmonic vibrations at Γ and the Born charges, with those charges from Berry phases, and with the electronic permittivity in PBEsol+U (U = 2.4 eV on V)", "program": "dft", "known_error": "In our tests of r²SCAN on 200 measured infrared and Raman lines of 41 crystals, half of the frequencies were within 1.6% and nine in ten within 7%, soft ones worst, but no intensity was compared with a measurement; none of those tests was on a magnet."}, "notes": ["By symmetry, the optical modes are 42Ag, seen in Raman spectra alone; and 39Au, seen in infrared spectra alone.", "Only a few kinds of bond are examined in naming a mode's motion, so it may also stretch others.", "The lines are at their harmonic, transverse frequencies. Stability away from Γ wasn't calculated. Intensities are areas, averaged over directions and for a mole of the formula as it's written. A relative one has the largest as 100, and is null where symmetry forbids the line. Only the main shares of the kinetic energy are given.", "The values leave out spin–orbit coupling.", "The remaining notes are on the crystal's structure and ground state.", "r²SCAN+U can choose the wrong magnetic order, or give one to a crystal that really has none.", "A U can give moments to a compound with one d electron that really has none, as it does the metal SrVO₃, and VO₂, whose ions really pair.", "With a U, an order of the d orbitals can distort a crystal far more than it really does."], "caution": "Some of these results are doubtful; see the notes after them.", "values": {"infrared_active_lines": 39, "strongest_line_cm-1": 226, "its_intensity_km_per_mol": 3992, "total_intensity_km_per_mol": 28971, "highest_polar_longitudinal_frequency_cm-1": 1006, "lines": [{"frequency_cm-1": 65, "symmetry": "Ag", "relative_intensity": null, "raman_active": true, "kinetic_energy": "O 48%, U 46%"}, {"frequency_cm-1": 67, "symmetry": "Ag", "relative_intensity": null, "raman_active": true, "kinetic_energy": "U 64%, O 28%"}, {"frequency_cm-1": 71, "symmetry": "Ag", "relative_intensity": null, "raman_active": true, "kinetic_energy": "O 48%, U 34%, V 18%"}, {"frequency_cm-1": 80, "symmetry": "Ag", "relative_intensity": null, "raman_active": true, "kinetic_energy": "U 83%"}, {"frequency_cm-1": 88, "symmetry": "Au", "relative_intensity": 24, "raman_active": false, "kinetic_energy": "V 62%, U 29%"}, {"frequency_cm-1": 92, "symmetry": "Au", "relative_intensity": 8, "raman_active": false, "kinetic_energy": "V 47%, U 37%, O 16%"}, {"frequency_cm-1": 103, "symmetry": "Ag", "relative_intensity": null, "raman_active": true, "kinetic_energy": "V 70%, O 23%"}, {"frequency_cm-1": 116, "symmetry": "Au", "relative_intensity": 2, "raman_active": false, "kinetic_energy": "V 43%, U 33%, O 24%"}, {"frequency_cm-1": 124, "symmetry": "Ag", "relative_intensity": null, "raman_active": true, "kinetic_energy": "O 63%, V 36%"}, {"frequency_cm-1": 133, "symmetry": "Ag", "relative_intensity": null, "raman_active": true, "kinetic_energy": "O 47%, V 45%"}, {"frequency_cm-1": 135, "symmetry": "Ag", "relative_intensity": null, "raman_active": true, "kinetic_energy": "V 65%, O 33%"}, {"frequency_cm-1": 139, "symmetry": "Au", "relative_intensity": 12, "raman_active": false, "kinetic_energy": "O 42%, V 39%, U 19%"}, {"frequency_cm-1": 150, "symmetry": "Ag", "relative_intensity": null, "raman_active": true, "kinetic_energy": "O 61%, V 38%"}, {"frequency_cm-1": 163, "symmetry": "Au", "relative_intensity": 10, "raman_active": false, "kinetic_energy": "O 88%"}, {"frequency_cm-1": 164, "symmetry": "Au", "relative_intensity": 0, "raman_active": false, "kinetic_energy": "O 78%, V 20%"}, {"frequency_cm-1": 166, "symmetry": "Ag", "relative_intensity": null, "raman_active": true, "kinetic_energy": "O 51%, V 44%"}, {"frequency_cm-1": 189, "symmetry": "Au", "relative_intensity": 9, "raman_active": false, "kinetic_energy": "O 63%, V 36%"}, {"frequency_cm-1": 195, "symmetry": "Au", "relative_intensity": 9, "raman_active": false, "kinetic_energy": "O 79%, V 19%"}, {"frequency_cm-1": 205, "symmetry": "Ag", "relative_intensity": null, "raman_active": true, "kinetic_energy": "O 90%"}, {"frequency_cm-1": 212, "symmetry": "Ag", "relative_intensity": null, "raman_active": true, "kinetic_energy": "O 81%, V 19%"}, {"frequency_cm-1": 213, "symmetry": "Au", "relative_intensity": 35, "raman_active": false, "kinetic_energy": "O 86%"}, {"frequency_cm-1": 220, "symmetry": "Ag", "relative_intensity": null, "raman_active": true, "kinetic_energy": "O 74%, V 21%"}, {"frequency_cm-1": 221, "symmetry": "Ag", "relative_intensity": null, "raman_active": true, "kinetic_energy": "O 74%, V 25%"}, {"frequency_cm-1": 226, "symmetry": "Au", "relative_intensity": 100, "raman_active": false, "kinetic_energy": "O 78%"}, {"frequency_cm-1": 239, "symmetry": "Ag", "relative_intensity": null, "raman_active": true, "kinetic_energy": "O 59%, V 40%"}, {"frequency_cm-1": 242, "symmetry": "Au", "relative_intensity": 0, "raman_active": false, "kinetic_energy": "O 94%"}, {"frequency_cm-1": 255, "symmetry": "Au", "relative_intensity": 3, "raman_active": false, "kinetic_energy": "O 90%"}, {"frequency_cm-1": 256, "symmetry": "Ag", "relative_intensity": null, "raman_active": true, "kinetic_energy": "O 79%"}, {"frequency_cm-1": 257, "symmetry": "Ag", "relative_intensity": null, "raman_active": true, "kinetic_energy": "O 87%"}, {"frequency_cm-1": 259, "symmetry": "Au", "relative_intensity": 34, "raman_active": false, "kinetic_energy": "O 81%"}, {"frequency_cm-1": 261, "symmetry": "Au", "relative_intensity": 18, "raman_active": false, "kinetic_energy": "O 70%, V 28%"}, {"frequency_cm-1": 266, "symmetry": "Ag", "relative_intensity": null, "raman_active": true, "kinetic_energy": "O 86%"}, {"frequency_cm-1": 267, "symmetry": "Au", "relative_intensity": 12, "raman_active": false, "kinetic_energy": "O 77%, V 21%"}, {"frequency_cm-1": 274, "symmetry": "Ag", "relative_intensity": null, "raman_active": true, "kinetic_energy": "O 89%"}, {"frequency_cm-1": 277, "symmetry": "Au", "relative_intensity": 34, "raman_active": false, "kinetic_energy": "O 93%"}, {"frequency_cm-1": 286, "symmetry": "Au", "relative_intensity": 17, "raman_active": false, "kinetic_energy": "O 85%"}, {"frequency_cm-1": 287, "symmetry": "Ag", "relative_intensity": null, "raman_active": true, "kinetic_energy": "O 90%"}, {"frequency_cm-1": 304, "symmetry": "Au", "relative_intensity": 22, "raman_active": false, "kinetic_energy": "O 92%"}, {"frequency_cm-1": 308, "symmetry": "Au", "relative_intensity": 3, "raman_active": false, "kinetic_energy": "O 98%"}, {"frequency_cm-1": 308, "symmetry": "Ag", "relative_intensity": null, "raman_active": true, "kinetic_energy": "O 96%"}, {"frequency_cm-1": 326, "symmetry": "Ag", "relative_intensity": null, "raman_active": true, "kinetic_energy": "O 83%, V 17%"}, {"frequency_cm-1": 341, "symmetry": "Au", "relative_intensity": 5, "raman_active": false, "kinetic_energy": "O 93%"}, {"frequency_cm-1": 350, "symmetry": "Ag", "relative_intensity": null, "raman_active": true, "kinetic_energy": "O 78%, V 22%"}, {"frequency_cm-1": 355, "symmetry": "Au", "relative_intensity": 4, "raman_active": false, "kinetic_energy": "O 88%"}, {"frequency_cm-1": 359, "symmetry": "Au", "relative_intensity": 1, "raman_active": false, "kinetic_energy": "O 67%, V 33%"}, {"frequency_cm-1": 360, "symmetry": "Ag", "relative_intensity": null, "raman_active": true, "kinetic_energy": "O 87%"}, {"frequency_cm-1": 367, "symmetry": "Ag", "relative_intensity": null, "raman_active": true, "kinetic_energy": "O 89%"}, {"frequency_cm-1": 368, "symmetry": "Au", "relative_intensity": 2, "raman_active": false, "kinetic_energy": "O 78%, V 22%"}, {"frequency_cm-1": 376, "symmetry": "Au", "relative_intensity": 1, "raman_active": false, "kinetic_energy": "O 96%"}, {"frequency_cm-1": 382, "symmetry": "Ag", "relative_intensity": null, "raman_active": true, "kinetic_energy": "O 93%"}, {"frequency_cm-1": 386, "symmetry": "Ag", "relative_intensity": null, "raman_active": true, "kinetic_energy": "O 93%"}, {"frequency_cm-1": 402, "symmetry": "Ag", "relative_intensity": null, "raman_active": true, "kinetic_energy": "O 78%, V 22%"}, {"frequency_cm-1": 410, "symmetry": "Au", "relative_intensity": 7, "raman_active": false, "kinetic_energy": "O 72%, V 27%"}, {"frequency_cm-1": 432, "symmetry": "Ag", "relative_intensity": null, "raman_active": true, "kinetic_energy": "O 55%, V 45%"}, {"frequency_cm-1": 435, "symmetry": "Au", "relative_intensity": 12, "raman_active": false, "kinetic_energy": "V 53%, O 47%"}, {"frequency_cm-1": 456, "symmetry": "Au", "relative_intensity": 64, "raman_active": false, "kinetic_energy": "V 64%, O 35%", "motion": "stretches V–O"}, {"frequency_cm-1": 463, "symmetry": "Ag", "relative_intensity": null, "raman_active": true, "kinetic_energy": "V 58%, O 41%", "motion": "stretches V–O"}, {"frequency_cm-1": 474, "symmetry": "Au", "relative_intensity": 67, "raman_active": false, "kinetic_energy": "V 65%, O 35%", "motion": "stretches V–O"}, {"frequency_cm-1": 481, "symmetry": "Ag", "relative_intensity": null, "raman_active": true, "kinetic_energy": "V 52%, O 48%", "motion": "stretches V–O"}, {"frequency_cm-1": 537, "symmetry": "Ag", "relative_intensity": null, "raman_active": true, "kinetic_energy": "O 89%"}, {"frequency_cm-1": 538, "symmetry": "Au", "relative_intensity": 1, "raman_active": false, "kinetic_energy": "O 93%"}, {"frequency_cm-1": 546, "symmetry": "Au", "relative_intensity": 51, "raman_active": false, "kinetic_energy": "O 82%, V 17%", "motion": "stretches V–O"}, {"frequency_cm-1": 547, "symmetry": "Ag", "relative_intensity": null, "raman_active": true, "kinetic_energy": "O 70%, V 29%", "motion": "stretches V–O"}, {"frequency_cm-1": 583, "symmetry": "Ag", "relative_intensity": null, "raman_active": true, "kinetic_energy": "O 77%, V 22%", "motion": "stretches V–O"}, {"frequency_cm-1": 585, "symmetry": "Au", "relative_intensity": 41, "raman_active": false, "kinetic_energy": "O 75%, V 25%", "motion": "stretches V–O"}, {"frequency_cm-1": 615, "symmetry": "Ag", "relative_intensity": null, "raman_active": true, "kinetic_energy": "O 74%, V 26%", "motion": "stretches V–O"}, {"frequency_cm-1": 622, "symmetry": "Au", "relative_intensity": 1, "raman_active": false, "kinetic_energy": "O 78%, V 22%", "motion": "stretches V–O"}, {"frequency_cm-1": 666, "symmetry": "Au", "relative_intensity": 3, "raman_active": false, "kinetic_energy": "O 93%", "motion": "stretches V–O"}, {"frequency_cm-1": 674, "symmetry": "Ag", "relative_intensity": null, "raman_active": true, "kinetic_energy": "O 94%", "motion": "stretches V–O"}, {"frequency_cm-1": 765, "symmetry": "Ag", "relative_intensity": null, "raman_active": true, "kinetic_energy": "O 84%, V 16%", "motion": "stretches V–O"}, {"frequency_cm-1": 819, "symmetry": "Au", "relative_intensity": 49, "raman_active": false, "kinetic_energy": "O 84%, V 16%", "motion": "stretches V–O"}, {"frequency_cm-1": 840, "symmetry": "Au", "relative_intensity": 13, "raman_active": false, "kinetic_energy": "O 92%", "motion": "stretches V–O"}, {"frequency_cm-1": 848, "symmetry": "Ag", "relative_intensity": null, "raman_active": true, "kinetic_energy": "O 97%"}, {"frequency_cm-1": 857, "symmetry": "Ag", "relative_intensity": null, "raman_active": true, "kinetic_energy": "O 82%, V 18%", "motion": "stretches V–O"}, {"frequency_cm-1": 864, "symmetry": "Au", "relative_intensity": 7, "raman_active": false, "kinetic_energy": "O 98%", "motion": "stretches V–O"}, {"frequency_cm-1": 894, "symmetry": "Ag", "relative_intensity": null, "raman_active": true, "kinetic_energy": "O 95%", "motion": "stretches V–O"}, {"frequency_cm-1": 901, "symmetry": "Au", "relative_intensity": 43, "raman_active": false, "kinetic_energy": "O 91%", "motion": "stretches V–O"}, {"frequency_cm-1": 939, "symmetry": "Au", "relative_intensity": 0, "raman_active": false, "kinetic_energy": "O 90%", "motion": "stretches V–O"}, {"frequency_cm-1": 941, "symmetry": "Ag", "relative_intensity": null, "raman_active": true, "kinetic_energy": "O 87%"}, {"frequency_cm-1": 973, "symmetry": "Ag", "relative_intensity": null, "raman_active": true, "kinetic_energy": "O 84%", "motion": "stretches V–O"}, {"frequency_cm-1": 992, "symmetry": "Au", "relative_intensity": 2, "raman_active": false, "kinetic_energy": "O 80%, V 20%", "motion": "stretches V–O"}]}, "structure": {"cell": {"a": 6.908, "b": 6.949, "c": 8.864, "alpha": 67.01, "beta": 79.17, "gamma": 60.44}, "sites": [["U", "2i", 0.2491, 0.3811, 0.2495], ["V", "2i", 0.2419, 0.1099, 0.8069], ["V", "2i", 0.2531, 0.6631, 0.6957], ["V", "2i", 0.2537, 0.8789, 0.2571], ["O", "2i", 0.0368, 0.1905, 0.2484], ["O", "2i", 0.0436, 0.7959, 0.2387], ["O", "2i", 0.1728, 0.4071, 0.755], ["O", "2i", 0.2413, 0.7628, 0.4929], ["O", "2i", 0.242, 0.2756, 0.4668], ["O", "2i", 0.2568, 0.9974, 0.0057], ["O", "2i", 0.2576, 0.4854, 0.0326], ["O", "2i", 0.3311, 0.8405, 0.7431], ["O", "2i", 0.4558, 0.9708, 0.2484], ["O", "2i", 0.4622, 0.5676, 0.2594]], "relaxed_in": "r²SCAN+U (U = 1 eV on uranium and 1 eV on V)", "starting_structure": "a calculated one from the Materials Project"}, "ground_state": {"method": "r²SCAN+U", "program": "dft", "energy_above_hull_meV_per_atom": 0, "magnetic_order": "antiferromagnetic"}, "notes_on_the_results": {"notes": ["HSE06 gave no electronic permittivity. One of its runs stopped before its end. So PBEsol stood in for HSE06, with a U of 2.4 eV on V. In our tests PBEsol+U's value was 8 to 34% above HSE06's in seven magnets, and 81% in one with a narrow gap, so it doesn't compare well with another crystal's in HSE06.", "The Born charges, as means over directions and each element's atoms, are 5.20 for U, 6.85 for V and −2.57 for O. A line's dipole needn't follow from the mean Born charges, since their principal values run from 4.56 to 8.72 for V and from −6.68 to −0.59 for O.", "The remaining notes are on the crystal's structure and ground state.", "The crystal's relaxation began in space group Fddd with 28 atoms in the primitive cell, and didn't keep that symmetry."]}, "run_times": {"this_property": ["r²SCAN+U finite-difference Γ-point phonons with their ground state (56 atoms, 45 k-points, spin-polarised): 11 h on 16 vCPUs (AMD EPYC).", "r²SCAN+U single point with Berry-phase polarisation, 85 runs (56 atoms, 120 k-points, spin-polarised): 9.3 to 58 min each on 32 vCPUs, summing to 34 h.", "HSE06 single point (56 atoms, 18 k-points, spin-polarised): 2.1 h on 16 vCPUs (AMD EPYC).", "HSE06 DFPT permittivity and Born charges with their ground state, unfinished (56 atoms, 18 k-points, spin-polarised): 20 h on 32 vCPUs (AMD EPYC).", "PBEsol+U single point, 3 runs (56 atoms, spin-polarised): from 68 s (18 k-points) to 4.4 min (72 k-points) on 16 vCPUs (Intel Xeon), summing to 7.5 min.", "PBEsol+U search for the lowest filling of the orbitals (56 atoms, 6 k-points, spin-polarised, light settings): 1.7 min on 16 vCPUs (AMD EPYC).", "PBEsol+U single point with band energies, 3 runs (56 atoms, 72 k-points, spin-polarised): from 7.2 min (bands at 45 k-points) to 10 min (bands at 130 k-points) on 16 vCPUs (Intel Xeon), summing to 26 min.", "PBEsol+U DFPT permittivity and Born charges with their ground state (56 atoms, 45 k-points, 96-point k-mesh for the field's response in a reduced basis, spin-polarised): 36 min on 32 vCPUs (Intel Xeon).", "Together these used 1961 vCPU-hours."]}}